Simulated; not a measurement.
{"formula": "Ba5In4Te4S7", "space_group": "Imm2", "property": "formation and cohesive energy", "units": {"formation energy": "eV per atom", "cohesive energy": "eV per atom"}, "notes": ["The measured volume is a single paper's, mostly at room temperature, and other papers' can differ from it by 1 or 2%.", "These energies are for 0 K, without zero-point motion, and without spin–orbit coupling unless their method names it.", "The starting structure is a measured one from the Crystallography Open Database, with 20 atoms in the primitive cell.", "A method without structure_from relaxed the crystal itself. Its time sums all of its runs on this crystal, with any search of magnetic orders. A method with structure_from starts from that ground state, whose runs its time leaves out, and so does one with relaxed_again_from, which then relaxes the crystal by its own method. Runs on elements and free atoms, which many crystals share, are mostly left out too. Machines differ, so like runs' times can differ severalfold. K-points are counted before symmetry."], "calculated": {"the local density approximation": [{"method": "LDA", "program": "our DFT code", "notes": ["Its PAW files were made for PBE, and in tests two programs' LDA formation energies typically differed by 0.01 eV per atom, and by 0.02 in oxides."], "values": {"formation energy": -1.349}, "volume_above_measured_percent": -5.5, "vCPU_hours": 0.33, "longest_run": "Our DFT code, LDA single point (20 atoms, 36 k-points, spin-polarised): 50 s on 4 vCPUs (Intel Xeon)"}], "GGAs": [{"method": "BLYP", "program": "our DFT code", "values": {"formation energy": -1.386}, "volume_above_measured_percent": 12.4, "vCPU_hours": 0.47, "longest_run": "Our DFT code, BLYP relaxation (20 atoms, 80 k-points, 2 steps): 39 s on 16 vCPUs (Intel Xeon)"}, {"method": "PBE", "program": "VASP 6.6.1", "values": {"formation energy": -1.317}, "volume_above_measured_percent": 4.3}, {"method": "PBE", "program": "our DFT code", "values": {"formation energy": -1.321}, "volume_above_measured_percent": 4.3, "vCPU_hours": 0.26, "longest_run": "Our DFT code, PBE single point (20 atoms, 80 k-points): 46 s on 4 vCPUs (Intel Xeon)"}, {"method": "PBEsol", "program": "our DFT code", "values": {"formation energy": -1.324}, "volume_above_measured_percent": -2.1, "vCPU_hours": 0.31, "longest_run": "Our DFT code, PBEsol single point (20 atoms, 80 k-points): 43 s on 4 vCPUs (Intel Xeon)"}, {"method": "PBEsol", "program": "VASP 6.6.1", "values": {"formation energy": -1.321}, "volume_above_measured_percent": -2.1}, {"method": "revPBE", "program": "our DFT code", "values": {"formation energy": -1.294}, "volume_above_measured_percent": 8.6, "vCPU_hours": 0.29, "longest_run": "Our DFT code, revPBE relaxation (20 atoms, 15 k-points, 7 steps): 53 s on 4 vCPUs (Intel Xeon)"}, {"method": "RPBE", "program": "our DFT code", "values": {"formation energy": -1.289}, "volume_above_measured_percent": 10.2, "vCPU_hours": 0.35, "longest_run": "Our DFT code, RPBE relaxation (20 atoms, 15 k-points, 7 steps): 55 s on 4 vCPUs (Intel Xeon)"}], "GGAs with dispersion forces": [{"method": "BEEF-vdW", "program": "VASP 6.6.1", "values": {"formation energy": -1.368}, "volume_above_measured_percent": 6.4}, {"method": "optB86b-vdW", "program": "VASP 6.6.1", "values": {"formation energy": -1.377}, "volume_above_measured_percent": 0.0}, {"method": "optB88-vdW", "program": "VASP 6.6.1", "values": {"formation energy": -1.414}, "volume_above_measured_percent": 1.8}, {"method": "PBE+D3", "program": "our DFT code", "values": {"formation energy": -1.352}, "volume_above_measured_percent": -0.8, "vCPU_hours": 0.3, "longest_run": "Our DFT code, PBE+D3 single point with band energies (20 atoms, 36 k-points, bands at 8 k-points): 47 s on 4 vCPUs (Intel Xeon)"}, {"method": "rev-vdW-DF2", "program": "VASP 6.6.1", "values": {"formation energy": -1.369}, "volume_above_measured_percent": 0.4}, {"method": "revPBE+D3", "program": "our DFT code", "values": {"formation energy": -1.355}, "volume_above_measured_percent": -1.6, "vCPU_hours": 0.29, "longest_run": "Our DFT code, revPBE+D3 single point (20 atoms, 80 k-points): 45 s on 4 vCPUs (Intel Xeon)"}, {"method": "rVV10", "program": "VASP 6.6.1", "values": {"formation energy": -1.358}, "volume_above_measured_percent": 3.5}, {"method": "vdW-DF-cx", "program": "VASP 6.6.1", "values": {"formation energy": -1.362}, "volume_above_measured_percent": -1.6}, {"method": "vdW-DF2", "program": "VASP 6.6.1", "values": {"formation energy": -1.429}, "volume_above_measured_percent": 11.4}, {"method": "vdW-DF3-opt2", "program": "VASP 6.6.1", "values": {"formation energy": -1.369}, "volume_above_measured_percent": -0.4}], "meta-GGAs": [{"method": "LAK", "program": "VASP 6.6.1", "values": {"formation energy": -1.575}, "volume_above_measured_percent": 7.3}, {"method": "MS2", "program": "VASP 6.6.1", "values": {"formation energy": -1.411}, "volume_above_measured_percent": 1.6}, {"method": "revTPSS", "program": "VASP 6.6.1", "notes": ["In our tests this functional took one or more elements, which it isn't run on, to energies that seem too low by over 0.1 eV per atom. A compound could do the same."], "values": {"formation energy": -1.381}, "volume_above_measured_percent": 1.3}, {"method": "r²SCAN", "program": "our DFT code", "values": {"formation energy": -1.566, "cohesive energy": 4.04}, "volume_above_measured_percent": 2.9, "vCPU_hours": 0.44, "longest_run": "Our DFT code, r²SCAN single point (20 atoms, 15 k-points, spin-polarised): 45 s on 4 vCPUs (AMD EPYC)"}, {"method": "r²SCAN", "program": "VASP 6.6.1", "values": {"formation energy": -1.567, "cohesive energy": 4.03}, "volume_above_measured_percent": 3.0}, {"method": "r²SCAN", "program": "ABINIT 10.8.3", "values": {"formation energy": -1.553}, "volume_above_measured_percent": 3.7}, {"method": "r²SCAN+D3", "program": "our DFT code", "values": {"formation energy": -1.578}, "volume_above_measured_percent": 0.7, "vCPU_hours": 0.35, "longest_run": "Our DFT code, r²SCAN+D3 single point (20 atoms, 15 k-points, spin-polarised): 44 s on 4 vCPUs (Intel Xeon)"}, {"method": "r²SCAN+D4", "program": "our DFT code", "values": {"formation energy": -1.569}, "volume_above_measured_percent": 1.5, "vCPU_hours": 0.32, "longest_run": "Our DFT code, r²SCAN+D4 single point (20 atoms, 15 k-points, spin-polarised): 48 s on 4 vCPUs (Intel Xeon)"}, {"method": "r²SCAN+rVV10", "program": "our DFT code", "values": {"formation energy": -1.569, "cohesive energy": 4.23}, "volume_above_measured_percent": 0.6, "vCPU_hours": 0.59, "longest_run": "Our DFT code, r²SCAN+rVV10 single point with band energies (20 atoms, 36 k-points, bands at 38 k-points): 59 s on 16 vCPUs (Intel Xeon)"}, {"method": "SCAN", "program": "VASP 6.6.1", "values": {"formation energy": -1.532}, "volume_above_measured_percent": 2.2}, {"method": "r²SCAN+rVV10, corrected for spin–orbit coupling", "program": "our DFT code", "structure_from": "r²SCAN+rVV10", "spin_orbit_shift_from": {"formation energy": "r²SCAN+rVV10+SOC in our DFT code"}, "values": {"formation energy": -1.567}, "vCPU_hours": 0.11, "longest_run": "Our DFT code, r²SCAN+rVV10+SOC single point with band energies (20 atoms, 15 k-points, bands at 10 k-points): 24 s on 16 vCPUs (AMD EPYC)"}, {"method": "r²SCAN, corrected for spin–orbit coupling", "program": "our DFT code", "structure_from": "r²SCAN", "spin_orbit_shift_from": {"formation energy": "r²SCAN+SOC in our DFT code"}, "values": {"formation energy": -1.563}, "vCPU_hours": 0.12, "longest_run": "Our DFT code, r²SCAN+SOC single point with band energies (20 atoms, 15 k-points, bands at 10 k-points): 26 s on 16 vCPUs (AMD EPYC)"}], "hybrid functionals": [{"method": "B3LYP", "program": "our DFT code", "values": {"formation energy": -1.548}, "volume_above_measured_percent": 9.1, "vCPU_hours": 1.3, "longest_run": "Our DFT code, B3LYP relaxation (20 atoms, 15 k-points, 7 steps): 53 s on 32 vCPUs (AMD EPYC)"}, {"method": "HSE06", "program": "our DFT code", "values": {"formation energy": -1.487}, "volume_above_measured_percent": 2.6, "vCPU_hours": 1.9, "longest_run": "Our DFT code, HSE06 single point with band energies (20 atoms, 36 k-points, bands at 2 k-points): 90 s on 32 vCPUs (Intel Xeon)"}, {"method": "HSE06", "program": "VASP 6.6.1", "values": {"formation energy": -1.485}, "volume_above_measured_percent": 2.4}, {"method": "HSE06+D3", "program": "our DFT code", "values": {"formation energy": -1.545}, "volume_above_measured_percent": -3.9, "vCPU_hours": 1.2, "longest_run": "Our DFT code, HSE06+D3 relaxation (20 atoms, 15 k-points, 6 steps): 73 s on 16 vCPUs (AMD EPYC)"}, {"method": "HSEsol", "program": "our DFT code", "values": {"formation energy": -1.499}, "volume_above_measured_percent": -1.7, "vCPU_hours": 4.9, "longest_run": "Our DFT code, HSEsol relaxation (20 atoms, 15 k-points, 5 steps): 4.9 min on 32 vCPUs (AMD EPYC)"}, {"method": "PBE0", "program": "our DFT code", "values": {"formation energy": -1.515}, "volume_above_measured_percent": 2.4, "vCPU_hours": 1.8, "longest_run": "Our DFT code, PBE0 single point with band energies (20 atoms, 36 k-points, bands at 2 k-points): 82 s on 32 vCPUs (AMD EPYC)"}, {"method": "r²SCAN0", "program": "our DFT code", "values": {"formation energy": -1.667}, "volume_above_measured_percent": 2.0, "vCPU_hours": 1.6, "longest_run": "Our DFT code, r²SCAN0 relaxation (20 atoms, 15 k-points, 6 steps): 64 s on 32 vCPUs (AMD EPYC)"}, {"method": "r²SCANh", "program": "our DFT code", "values": {"formation energy": -1.608}, "volume_above_measured_percent": 2.6, "vCPU_hours": 1.0, "longest_run": "Our DFT code, r²SCANh single point with band energies (20 atoms, 15 k-points, bands at 3 k-points): 52 s on 16 vCPUs (AMD EPYC)"}, {"method": "HSE06, corrected for spin–orbit coupling", "program": "our DFT code", "structure_from": "HSE06", "spin_orbit_shift_from": {"formation energy": "r²SCAN+SOC in our DFT code"}, "values": {"formation energy": -1.485}, "vCPU_hours": 1.8, "longest_run": "Our DFT code, HSE06+SOC single point with band energies (20 atoms, 15 k-points, bands at 1 k-point): 13 min on 8 vCPUs (Intel Xeon)"}]}, "without_a_value": [{"methods": ["AM05 in VASP"], "why": "It ran, and gave no value of this that we count. Its report says: Elemental S couldn't be calculated in AM05, so there is no formation energy."}, {"methods": ["r²SCAN-L in VASP"], "why": "Our set-up doesn't run it."}, {"methods": ["OFR2 in VASP"], "why": "Our set-up doesn't run it."}], "notes_on_the_results": {"notes_on_several_methods": [{"methods": ["PBE+D3", "revPBE+D3", "rVV10", "r²SCAN+D3", "r²SCAN+D4", "HSE06+D3"], "note": "Its formation energy is from bcc Ba (space group Im-3m), fcc In (space group Fm-3m, not its usual form), trigonal Te (space group P3_121) and orthorhombic S₈ (space group Fddd)."}]}}